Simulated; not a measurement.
{"formula": "Yb", "space_group": "Fm-3m", "property": "relaxed structure and ground state", "method": {"name": "PBEsol", "program": "dft", "in_general": "The crystal is relaxed with density functional theory in a plane-wave PAW code, using PBEsol, a GGA functional, with spin. DFT starts from a learned potential's guess (PET-MAD or PET-OMat) where that lies near the starting structure, and from the starting structure too where the guess goes far. A few collinear magnetic orders are tried wherever a moment survives, and the relaxation keeps the starting symmetry unless such an order lowers it. All this is at 0 K, for perfectly ordered crystals, without zero-point energy, spin–orbit coupling, a Hubbard U or long-range dispersion forces.", "caveats": ["PBEsol puts Yb's filled 4f levels too high, which narrows the gap of a compound of divalent Yb or closes it, and its volume can be 10% too small."]}, "notes": ["PBEsol puts Yb's filled 4f levels too high, which narrows the gap of a compound of divalent Yb or closes it, and its volume can be 10% too small."], "structure": {"cell": {"a": 5.07}, "sites": [["Yb", "4a", 0, 0, 0]], "relaxed_in": "PBEsol", "starting_structure": "a measured one from the Crystallography Open Database", "before_relaxation": {"space_group": "Fm-3m", "cell": {"a": 5.486}, "sites": [["Yb", "4a", 0, 0, 0]]}}, "values": {"volume_Å3_per_atom": 32.58, "density_g_per_cm3": 8.82, "formation_energy_eV_per_atom": 0.0, "band_gap_eV": 0.0, "magnetic_order": "none"}, "measured": ["Measured at an unlisted temperature: a = 5.486 Å (Spedding et al., Acta Crystallographica, 1956; COD 9010997). The relaxed volume is 21.1% smaller."], "notes_on_the_results": {"notes": ["Relaxed Yb: space group Fm-3m, 1 atom in the primitive cell, 32.58 Å³ per atom, 8.82 g/cm³", "Neighbours: Yb has 12 Yb at 3.59 Å [cuboctahedron].", "Formation energy: 0.000 eV per atom, from fcc Yb (space group Fm-3m).", "Magnetism: no moments. No lower state came from starting with parallel spins.", "Band gap (PBEsol): none, so it is a metal. The density of states at the Fermi level, averaged over about 0.1 eV, is 0.96 per eV per atom."]}, "run_times": {"this_calculation": ["PBEsol single point, 3 runs (1 atom): from 1 s (12×12×12 k-mesh, light settings) to 4 s (12×12×12 k-mesh, spin-polarised, light settings) on 4 vCPUs (AMD EPYC), summing to 7 s.", "PBEsol relaxation, 3 runs (1 atom): from 5 s (7×7×7 k-mesh, 9 steps) to 9 s (19×19×19 k-mesh, 4 steps) on 4 vCPUs (AMD EPYC), summing to 19 s.", "PBEsol single point with band energies (1 atom, 11×11×11 k-mesh, bands at 199 k-points): 2 s on 4 vCPUs (AMD EPYC).", "Together these used 1.9 vCPU-minutes."]}}